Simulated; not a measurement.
{"formula": "Na2BiInSe4", "space_group": "P2/m", "property": "relaxed structure and formation energy", "method": {"name": "r²SCAN+rVV10", "program": "dft"}, "notes": ["A learned potential took the relaxation's first steps, and DFT finished it. No distortion of lower symmetry was looked for, except any that an order of spins or orbitals brings, so the crystal may be unstable against one.", "The values with spin–orbit coupling rest on a further run, with no atom moved. All the others leave it out. In our tests on four compounds of Pb, formation energies lay 0.12 eV per atom below measured enthalpies on average without the coupling, and 0.03 below with it.", "The hull is built from a list of measured and predicted phases of these elements, in the same method. Most of those were relaxed by a learned potential and then loosely by DFT, which in a few left the potential's cell as it was.", "Without spin–orbit coupling, which lowers free atoms of Tl, Pb, Bi and Po, the cohesive energy is too high.", "A label such as Na1 counts that element's sites, in the structure's order.", "The formation energy is relative to bcc Na, rhombohedral Bi, fcc In and trigonal Se.", "Our list of phases has no other structure of this formula, so none was compared."], "caution": "Some of these results are doubtful; see the notes after them.", "values": {"formation_energy_eV_per_atom": -0.922, "energy_above_hull_meV_per_atom": 14, "cohesive_energy_eV_per_atom": 3.21, "band_gap_eV": 1.0, "gap_is_direct": false, "least_direct_gap_eV": 1.66, "density_g_per_cm3": 5.67, "volume_Å3_per_atom": 25.1, "magnetic_order": "none", "formation_energy_with_spin_orbit_eV_per_atom": -0.883, "band_gap_with_spin_orbit_eV": 0.97, "least_direct_gap_with_spin_orbit_eV": 1.58, "dimensions_of_bonding": 3, "is_polar": false, "nearest_neighbours_Å": {"In–Se": 2.8, "Bi–Se": 2.92, "Na–Se": 2.95}, "neighbours": {"Na1": "6 Se at 3.06 Å [NaSe₆ octahedron, angles 83 to 97°]", "Na2": "6 Se at 2.95 Å [NaSe₆ octahedron, angles 83 to 97°]", "Bi": "6 Se at 2.92 Å [BiSe₆ octahedron, angles 86 to 94°]", "In": "6 Se at 2.80 Å [InSe₆ octahedron, angles 87 to 93°]", "Se1": "1 In at 2.80 Å, 2 Bi at 2.92 Å and 3 Na (2 at 2.95 and 1 at 3.06 Å)", "Se2": "2 In at 2.80 Å, 1 Bi at 2.92 Å and 3 Na (1 at 2.95 and 2 at 3.06 Å)"}, "lowest_mixture_of_other_formulas": [{"formula": "NaBiSe2", "space_group": "R-3m", "share_of_atoms": 0.5, "formation_energy_eV_per_atom": -0.859, "structure_is_from": "the Materials Project"}, {"formula": "NaInSe2", "space_group": "R-3m", "share_of_atoms": 0.5, "formation_energy_eV_per_atom": -1.013, "structure_is_from": "the Materials Project"}], "energy_above_that_mixture_meV_per_atom": 14}, "structure": {"cell": {"a": 7.085, "b": 4.074, "c": 7.342, "beta": 108.65}, "sites": [["Na", "1a", 0, 0, 0], ["Na", "1e", 0.5, 0.5, 0], ["Bi", "1f", 0, 0.5, 0.5], ["In", "1g", 0.5, 0, 0.5], ["Se", "2m", 0.2595, 0, 0.737], ["Se", "2n", 0.2709, 0.5, 0.2724]], "relaxed_in": "r²SCAN+rVV10", "before_relaxation": {"source": "a calculated one from the Alexandria database", "space_group": "P2/m", "cell": {"a": 7.174, "b": 4.132, "c": 7.488, "beta": 108.53}, "sites": [["Na", "1a", 0, 0, 0], ["Na", "1e", 0.5, 0.5, 0], ["Bi", "1f", 0, 0.5, 0.5], ["In", "1g", 0.5, 0, 0.5], ["Se", "2m", 0.2577, 0, 0.7339], ["Se", "2n", 0.2713, 0.5, 0.2751]]}}, "notes_on_the_results": {"notes": ["Through its 6 Se, Na1 shares edges with 6 Na, 4 Bi and 2 In, and corners with 6 In. Through its 6 Se, Na2 shares edges with 6 Na, 2 Bi and 4 In, and corners with 6 Bi. Through its 6 Se, Bi shares edges with 6 Na, 2 Bi and 4 In, and corners with 6 Na. Through its 6 Se, In shares edges with 6 Na, 4 Bi and 2 In, and corners with 6 Na.", "No moments survive from a start with parallel spins.", "The band gap is indirect, from a point near k = (0.49, 0.14, −0.01) to Γ. The least direct gap lies at Γ. Here k is in the reciprocal axes of the conventional cell.", "Spin–orbit coupling narrows the gap in r²SCAN+rVV10 little, if at all. In our tests on such compounds of Pb, Bi or Po, that gap was typically 20 to 30% narrower than HSE06's, which may itself be too wide."], "on_the_method": {"known_error": "On compounds with a large volume per atom in our tests, it missed measured formation enthalpies by 0.06 eV per atom and volumes by 1.7% on average. Its competing phases and elements may have used any of our builds. Put on one zero, their energies agreed within 0.13 meV per atom in nine of ten, but about one magnetic run in fifty ended in another state."}}, "run_times": {"relaxation_and_ground_state": ["The learned potential PET-MAD, first guess at the structure, which DFT may not use (8 atoms): 11 s on 4 vCPUs (Intel Xeon).", "r²SCAN+rVV10 single point, 3 runs (8 atoms): from 11 s (32 k-points) to 25 s (200 k-points) on 4 vCPUs (Intel Xeon), summing to 54 s.", "r²SCAN+rVV10 relaxation (8 atoms, 50 k-points, 5 steps): 19 s on 4 vCPUs (Intel Xeon).", "r²SCAN+rVV10 single point with band energies (8 atoms, 50 k-points, bands at 115 k-points): 14 s on 16 vCPUs (Intel Xeon).", "r²SCAN+rVV10 single point with band energies, 2 runs (8 atoms, 50 k-points): 12 s (bands at 20 k-points) and 12 s (bands at 15 k-points) on 4 vCPUs (Intel Xeon).", "r²SCAN+rVV10+SOC single point with band energies (8 atoms, 32 k-points, bands at 13 k-points): 10 s on 16 vCPUs (Intel Xeon).", "Together these used 14 vCPU-minutes."]}}